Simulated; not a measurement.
{"formula": "Cs2UIBr5", "space_group": "I4mm", "property": "relaxed structure and formation energy", "method": {"name": "r²SCAN+U (U = 1 eV on uranium)", "program": "dft", "known_error": "On oxides and halides of Ce and uranium in our tests, it missed measured formation enthalpies by 0.04 eV per atom on average."}, "notes": ["A learned potential took the relaxation's first steps, and DFT finished it. No distortion of lower symmetry was looked for, except any that an order of spins or orbitals brings, so the crystal may be unstable against one.", "The values with spin–orbit coupling rest on a further run, with no atom moved and the spins started along c. All the others leave it out.", "The hull is built from a list of measured and predicted phases of these elements, in the same method. Most of those were relaxed by a learned potential and then loosely by DFT, which in a few left the potential's cell as it was.", "The energies of the metals with a U, and of O₂, F₂ and Cl₂, each have a shift that is fitted to measured formation enthalpies.", "A label such as Br1 counts that element's sites, in the structure's order.", "Our list of phases has no other structure of this formula, so none was compared.", "The moments on uranium are the spins alone, without the orbital moment, which opposes the spin and is usually as large or larger. The real moments on uranium, and their order, may be quite different, or they may vanish.", "Uranium has no stable isotope, so this crystal is radioactive.", "The formation energy isn't corrected for spin–orbit coupling.", "In our tests on UO₂, CeO₂ and CeF₃, the gap in r²SCAN+U was about 1 to 3 eV too narrow (against the measured gaps in Chen and Kaltsoyannis, J. Phys. Chem. C 126, 11426, 2022; Lukens et al., Chemical Science, 2023; and Itoh et al., Journal of Luminescence, 2009).", "With spin–orbit coupling a gap in r²SCAN+U is usually too narrow, so it needn't be nearer the real one than the gap without.", "r²SCAN+U can choose the wrong magnetic order, or give one to a crystal that really has none."], "caution": "Some of these results are doubtful; see the notes after them.", "structure": {"cell": {"a": 8.027, "c": 11.514}, "sites": [["Cs", "4b", 0, 0.5, 0], ["U", "2a", 0, 0, 0.2485], ["I", "2a", 0, 0, 0.5126], ["Br", "2a", 0, 0, 0.0059], ["Br", "8c", 0.2448, 0.2448, 0.2527]], "relaxed_in": "r²SCAN+U (U = 1 eV on uranium)", "before_relaxation": {"source": "a calculated one from the Alexandria database", "space_group": "I4mm", "cell": {"a": 8.173, "c": 11.678}, "sites": [["Cs", "4b", 0, 0.5, 0], ["U", "2a", 0, 0, 0.2484], ["I", "2a", 0, 0, 0.5089], ["Br", "2a", 0, 0, 0.0094], ["Br", "8c", 0.2403, 0.2403, 0.2518]]}}, "values": {"formation_energy_eV_per_atom": -1.836, "energy_above_hull_meV_per_atom": 4, "band_gap_eV": 1.66, "gap_is_direct": false, "least_direct_gap_eV": 1.71, "density_g_per_cm3": 4.61, "volume_Å3_per_atom": 41.21, "magnetic_order": "ferromagnetic", "kind_of_order_is_decided_in_this_method": false, "net_moment_μB_per_formula_unit": 2.0, "band_gap_with_spin_orbit_eV": 1.5, "dimensions_of_bonding": 3, "is_polar": true, "nearest_neighbours_Å": {"U–Br": 2.78, "U–I": 3.04, "Cs–Br": 4.01}, "neighbours": {"Cs": "10 Br (2 at 4.01, 4 at 4.02 and 4 at 4.07 Å) and 2 I at 4.02 Å [CsBr₁₀I₂ cuboctahedron]", "U": "5 Br (4 at 2.78 and 1 at 2.79 Å) and 1 I at 3.04 Å [UBr₅I octahedron]", "I": "1 U at 3.04 Å and 4 Cs at 4.02 Å", "Br1": "1 U at 2.79 Å and 4 Cs at 4.01 Å", "Br2": "1 U at 2.78 Å and 4 Cs (2 at 4.02 and 2 at 4.07 Å)"}, "lowest_mixture_of_other_formulas": [{"formula": "Cs2UBr6", "space_group": "I4/mmm", "share_of_atoms": 0.833, "formation_energy_eV_per_atom": -1.912, "structure_is_from": "the Materials Project"}, {"formula": "Cs2UI6", "space_group": "Fm-3m", "share_of_atoms": 0.167, "formation_energy_eV_per_atom": -1.478, "structure_is_by_analogy": true}], "energy_above_that_mixture_meV_per_atom": 4}, "notes_on_the_results": {"notes": ["Another state ties with parallel spins, which are shown by convention.", "The formation energy is relative to bcc Cs, uranium's fitted energy, solid I₂ and solid Br₂.", "The magnetic order is undecided, since the lowest states are too close to rank with confidence. The spins lie 8.0 Å or more apart and hardly couple, so they would be paramagnetic at all but the lowest temperatures.", "The gap depends on the order: in r²SCAN+U and on the same k-points, another state, with opposed spins and no net moment, has a gap that is 0.06 eV wider.", "An order of the f orbitals strains the crystal by up to 0.4% and shifts atoms by up to 0.04 Å, which is averaged out in the structure that is given.", "Occupations of the f shells' natural orbitals, out of 1 for each spin, with U = 1 eV on uranium: U, majority 1.00 × 2, 0.16 × 2, 0.07, 0.05, 0.04 and minority 0.09 × 2, 0.08, 0.04 × 2, 0.02, 0.00. These 5f orbitals are found without spin–orbit coupling, which would mix them, so the real states are combinations of them.", "The electrons with a U may settle in several states, and this is the lowest that a search found in this cell. The orbitals with a U have less symmetry than the starting structure, and the atoms were free to follow.", "Both edges of the gap belong to the majority spin. The least direct gap within one spin lies at the zone-boundary point k = (0.5, 0, 0.5). Here k is in the reciprocal axes of the conventional cell."]}, "run_times": {"relaxation_and_ground_state": ["The learned potential PET-OMat, first guess at the structure, which DFT may not use (9 atoms): 12 s on 4 vCPUs (AMD EPYC).", "r²SCAN+U single point, 19 runs: from 15 s (9 atoms, 16 k-points, spin-polarised, light settings) to 2.6 min (9 atoms, 3×3×3 k-mesh, spin-polarised) on 4 vCPUs (Intel Xeon), summing to 20 min.", "r²SCAN+U single point (18 atoms, 18 k-points, spin-polarised, light settings): 27 s on 16 vCPUs (Intel Xeon).", "r²SCAN+U search for the lowest filling of the orbitals, 3 runs (9 atoms, spin-polarised, light settings): from 21 s to 2.2 min (both of those: 8 k-points) on 4 vCPUs (Intel Xeon), summing to 4.6 min.", "r²SCAN+U relaxation (9 atoms, 3×3×3 k-mesh, spin-polarised, 14 steps): 12 min on 4 vCPUs (Intel Xeon).", "r²SCAN+U relaxation, 5 runs (spin-polarised): from 88 s (9 atoms, 120 k-points, 2 steps) to 5.7 min (9 atoms, 3×3×3 k-mesh, 18 steps) on 16 vCPUs (Intel Xeon), summing to 14 min.", "r²SCAN+U single point with band energies, 3 runs (9 atoms, 120 k-points, spin-polarised): from 62 s (bands at 11 k-points) to 90 s (bands at 75 k-points) on 16 vCPUs (Intel Xeon), summing to 3.8 min.", "r²SCAN+U single point with band energies (9 atoms, 16 k-points, bands at 14 k-points, spin-polarised): 53 s on 4 vCPUs (Intel Xeon).", "r²SCAN+U+SOC single point with band energies, 2 runs (9 atoms, 16 k-points): 94 s (bands at 14 k-points) and 9.3 min (with a search for the band edges over many further k-points) on 16 vCPUs (Intel Xeon).", "Together these used 10 vCPU-hours."]}}